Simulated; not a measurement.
{"formula": "Y2MgIr3Ga4", "space_group": "P-4m2", "property": "plasma frequency and Fermi velocity", "method": {"name": "r²SCAN", "program": "The DFT code and BoltzTraP2 26.3.1", "known_error": "In our tests on 28 metals, its plasma frequencies missed the measured ones by 13% in the median and were mostly too high, most of all in the magnets Fe and FeSn, at 1.7 and 2.6 times the measured."}, "notes": ["BoltzTraP2 interpolated the bands from 693 irreducible k-points. The sums over the Fermi surface are at 300 K, without spin–orbit coupling. The plasma frequency is Drude's, unscreened. All electrons are taken to have one mean free path λ, which isn't calculated. Correlations that make electrons heavier are left out."], "structure": {"cell": {"a": 4.019, "c": 11.317}, "sites": [["Y", "2g", 0, 0.5, 0.264], ["Mg", "1a", 0, 0, 0], ["Ir", "1b", 0.5, 0.5, 0], ["Ir", "2g", 0, 0.5, 0.6366], ["Ga", "1c", 0.5, 0.5, 0.5], ["Ga", "1d", 0, 0, 0.5], ["Ga", "2g", 0, 0.5, 0.8558]], "relaxed_in": "r²SCAN", "starting_structure": "a calculated one from the Alexandria database"}, "values": {"plasma_frequency_eV": 4.32, "rms_fermi_velocity_1e5_m_per_s": 5.16, "resistivity_times_mean_free_path_1e-16_ohm_m2": 14.2, "lowest_plasma_frequency_eV": 2.05, "highest_plasma_frequency_eV": 5.09, "resistivity_times_mean_free_path_along_best_axis_1e-16_ohm_m2": 10.3, "resistivity_times_mean_free_path_along_worst_axis_1e-16_ohm_m2": 59.8}, "ground_state": {"method": "r²SCAN", "program": "dft", "energy_above_hull_meV_per_atom": 91, "magnetic_order": "none"}, "notes_on_the_results": {"notes": ["The plasma frequency is 5.09 eV in the ab plane and 2.05 along c, with a root mean square of 4.32. On their own k-mesh, these sums have 0.49 states per eV and atom at the Fermi level.", "The resistivity times λ is 10.3 × 10⁻¹⁶ Ω m² in the ab plane and 59.8 along c, with a harmonic mean of 14.2."]}, "run_times": {"this_property": ["r²SCAN single point with band energies (10 atoms, 256 k-points, bands at 50 k-points): 24 s on 4 vCPUs (Intel Xeon).", "r²SCAN single point with band energies, 6 runs (10 atoms, 256 k-points): from 17 s (bands at 320 k-points) to 45 s (bands at 693 k-points) on 16 vCPUs, summing to 2.7 min.", "BoltzTraP2, band interpolation and Boltzmann transport, 4 runs (10 atoms, 9 bands): from 9 s (50 irreducible k-points) to 17 s (693 irreducible k-points) on 4 vCPUs (Intel Xeon), summing to 45 s.", "Together these used 48 vCPU-minutes."]}}